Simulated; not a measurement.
{"formula": "Ag2Ga2Te3Se", "space_group": "C2", "property": "Seebeck coefficient against doping and temperature", "of": {"carriers": "holes"}, "method": {"name": "Boltzmann equation at a constant relaxation time, on HSE06's bands with spin–orbit coupling, as our own script fitted them to its levels and r²SCAN's", "program": "The DFT code and BoltzTraP2 26.3.1", "known_error": "In our tests on 16 doped crystals with gaps under 1 eV in r²SCAN, it missed 66 measured coefficients by 20 μV/K in the median, and nine in ten by under 70."}, "notes": ["BoltzTraP2 interpolated the bands from 224 k-points that symmetry leaves distinct, and misses further points near the edges by about 1 meV.", "Each mass is that of one parabolic band with as many holes and the same conductivity or Seebeck coefficient.", "The values without an axis are for grains of all orientations side by side. In so low a symmetry the axes are the conductivity's principal ones, which are found anew at each doping and temperature.", "While one sign of carrier conducts, the coefficient depends on how the relaxation time changes with energy, and not on its length. The second set of values has scattering in proportion to the density of states, which in doped crystals missed measurements by more, nearly always falling short, and sometimes had the wrong sign.", "Doping only moves the Fermi level in the static crystal's bands, which is crude at 10²¹ per cm³. Phonon drag and polarons are left out, and whether the crystal can be so doped or so heated isn't calculated.", "The remaining notes are on the crystal's structure and ground state.", "r²SCAN+rVV10 puts Cu's and Ag's filled d levels too high, so such a compound's gap is typically 0.6 to 1.1 eV too narrow, and can close.", "With spin–orbit coupling a gap in r²SCAN+rVV10 is usually too narrow, so it needn't be nearer the real one than the gap without."], "caution": "Some of these results are doubtful; see the notes after them.", "structure": {"cell": {"a": 13.197, "b": 6.291, "c": 6.198, "beta": 117.02}, "sites": [["Ag", "4c", 0.1179, 0, 0.857], ["Ga", "4c", 0.1218, 0.4778, 0.3822], ["Te", "2a", 0, 0.7118, 0], ["Te", "4c", 0.2499, 0.7345, 0.7341], ["Se", "2b", 0, 0.2663, 0.5]], "relaxed_in": "r²SCAN+rVV10", "starting_structure": "a calculated one from the Open Quantum Materials Database"}, "values": {"net_doping_per_cm3": [1e+18, 1e+19, 1e+20, 1e+21], "seebeck_coefficient_microvolt_per_K": {"300 K": [376, 201, 97, 36], "600 K": [525, 333, 176, 68], "900 K": [609, 415, 235, 95]}, "seebeck_coefficient_with_scattering_by_density_of_states_microvolt_per_K": {"300 K": [281, 108, 33, 9], "600 K": [405, 216, 78, 15], "900 K": [470, 293, 126, 24]}, "seebeck_coefficient_by_axis_microvolt_per_K": {"best conducting": {"300 K": [354, 179, 84, 39], "600 K": [498, 307, 160, 75], "900 K": [588, 394, 219, 104]}, "second": {"300 K": [391, 218, 103, 34], "600 K": [546, 353, 189, 63], "900 K": [626, 432, 249, 86]}, "third": {"300 K": [408, 228, 107, 35], "600 K": [544, 350, 181, 67], "900 K": [618, 422, 238, 93]}}, "conductivity_over_relaxation_time_1e18_per_ohm_m_s": {"300 K": [0.069, 0.63, 4.8, 37], "600 K": [0.053, 0.52, 4.6, 35], "900 K": [0.045, 0.45, 4.2, 32]}, "conductivity_over_relaxation_time_by_axis_1e18_per_ohm_m_s": {"best conducting": {"300 K": [0.11, 0.93, 5.6, 40], "600 K": [0.068, 0.65, 5.1, 38], "900 K": [0.051, 0.51, 4.5, 35]}, "second": {"300 K": [0.051, 0.48, 4.6, 36], "600 K": [0.046, 0.45, 4.3, 34], "900 K": [0.043, 0.42, 4.1, 31]}, "third": {"300 K": [0.047, 0.47, 4.3, 35], "600 K": [0.045, 0.45, 4.3, 33], "900 K": [0.041, 0.41, 3.9, 30]}}, "undoped_seebeck_coefficient_microvolt_per_K": {"600 K": -605, "900 K": -407}, "undoped_seebeck_coefficient_with_scattering_by_density_of_states_microvolt_per_K": {"600 K": -928, "900 K": -628}, "undoped_seebeck_coefficient_by_axis_microvolt_per_K": {"best conducting": {"600 K": -570, "900 K": -422}, "second": {"600 K": -614, "900 K": -384}, "third": {"600 K": -637, "900 K": -415}}, "undoped_conductivity_over_relaxation_time_1e18_per_ohm_m_s": {"600 K": 4.7e-05, "900 K": 0.0035}, "undoped_conductivity_over_relaxation_time_by_axis_1e18_per_ohm_m_s": {"best conducting": {"600 K": 5.2e-05, "900 K": 0.0037}, "second": {"600 K": 4.7e-05, "900 K": 0.0034}, "third": {"600 K": 4.4e-05, "900 K": 0.0032}}, "undoped_carriers_of_each_sign_per_cm3": {"600 K": 170000000000000.0, "900 K": 1.4e+16}, "fermi_level_below_the_valence_band_top_eV": {"300 K": [-0.04, 0.03, 0.14, 0.39], "600 K": [-0.17, -0.04, 0.11, 0.37], "900 K": [-0.32, -0.14, 0.06, 0.35]}, "conductivity_mass_in_electron_masses": {"300 K": [0.41, 0.45, 0.58, 0.76], "600 K": [0.53, 0.55, 0.61, 0.8], "900 K": [0.63, 0.63, 0.67, 0.88]}, "seebeck_mass_in_electron_masses": {"300 K": [0.4, 0.45, 0.75, 1.2], "600 K": [0.64, 0.66, 0.83, 1.2], "900 K": [0.83, 0.84, 0.93, 1.1]}, "highest_power_factor_over_relaxation_time_1e10_W_per_m_K2_s": {"300 K": 5.3, "600 K": 18, "900 K": 32}, "doping_at_that_power_factor_per_cm3": {"300 K": 4e+20, "600 K": 5e+20, "900 K": 5e+20}, "seebeck_coefficient_at_that_power_factor_microvolt_per_K": {"300 K": 53, "600 K": 98, "900 K": 131}, "with_a_coefficient_of_at_least_100_microvolt_per_K": {"highest_power_factor_over_relaxation_time_1e10_W_per_m_K2_s": {"300 K": 4.4, "600 K": 18}, "doping_at_that_power_factor_per_cm3": {"300 K": 9e+19, "600 K": 4e+20}, "seebeck_coefficient_at_that_power_factor_microvolt_per_K": {"300 K": 100, "600 K": 101}}, "gap_of_these_bands_eV": 1.11}, "ground_state": {"method": "r²SCAN+rVV10", "program": "dft", "energy_above_hull_meV_per_atom": 9, "magnetic_order": "none"}, "notes_on_the_results": {"notes": ["The bands are r²SCAN's, corrected by a fit to HSE06's own levels at 37 k-points. Near the edges the fit misses a point that is left out of it by about 3 meV, on average.", "The bands have a gap of 1.11 eV, against a gap of 0.66 eV in r²SCAN with spin–orbit coupling.", "Within 0.3 eV of their top, the valence bands have maxima at Γ (one valley) and at Γ (one valley, 0.15 eV lower).", "The undoped values hang on the gap, and the coefficient above all on the assumption that electrons and holes have the same relaxation time. At 600 and 900 K they hold only for a perfect crystal, since a real one's defects can outnumber so few carriers. At 600 K the coefficient can be tens of μV/K off, since the sums count no state over 18 kT from the Fermi level. At 300 K the gap is too wide for the sums to give them.", "The highest power factor is sought among the dopings of 10¹⁷ to 10²¹ per cm³ that give the coefficient the carriers' own sign, and leave the Fermi level within 0.5 eV of the gap. At 300 and 600 K its coefficient is under 100 μV/K in size, so the carriers' own conduction of heat would leave a poor thermoelectric."]}, "run_times": {"this_property": ["r²SCAN single point, 2 runs (8 atoms): 12 s (48 k-points) and 27 s (180 k-points) on 4 vCPUs (AMD EPYC).", "r²SCAN single point with band energies (8 atoms, 120 k-points, bands at 157 k-points): 16 s on 16 vCPUs (AMD EPYC).", "r²SCAN single point with band energies (8 atoms, 120 k-points, bands at 5 k-points): 22 s on 4 vCPUs (AMD EPYC).", "r²SCAN+SOC single point with band energies, 6 runs (8 atoms, 75 k-points): from 19 s (bands at 7 k-points) to 57 s (bands at 105 k-points) on 16 vCPUs (AMD EPYC), summing to 3.4 min.", "Gaussian-process model of a hybrid's correction to the bands, 3 runs: 1 s each on 4 vCPUs (AMD EPYC), summing to 3 s.", "HSE06+SOC single point with band energies, 2 runs (8 atoms, 16 k-points, light settings): 4.3 min (bands at 18 k-points) and 4.3 min (bands at 12 k-points) on 16 vCPUs (AMD EPYC).", "BoltzTraP2, band interpolation and Boltzmann transport (8 atoms, 10 bands, 224 irreducible k-points): 17 s on 4 vCPUs (AMD EPYC).", "BoltzTraP2, band interpolation and search for valleys (8 atoms, 10 bands, 224 irreducible k-points): 13 s on 4 vCPUs (AMD EPYC).", "Together these used 3.4 vCPU-hours."]}}